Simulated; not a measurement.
{"material": "HfO2 with K on 6.25% of the cation sites and compensating vacancies on 4.69% of the O sites, stress-free", "series": ["Fluorite oxides with 2 K on cation sites and 3 anion vacancies, in a cell of 32 formula units, stress-free: the host changes", "HfO2 with 2 X on cation sites and 3 anion vacancies, in a cell of 32 formula units, stress-free: the element X changes"], "method": "Plane-wave PAW DFT in our DFT code, with static nuclei, in a neutral periodic cell of 32 formula units, Hf30K2O61. Structures were searched with the learned potential PET-MAD, which also proposed the steps, and relaxed on r²SCAN+rVV10's forces at the k-point (¼, ¼, ¼). Values in r²SCAN, PBEsol and LDA are each relaxed again in that functional, on its own lattice, and HSE06's are single points on the r²SCAN+rVV10 structures. Energies, gaps and charges are taken on four k-points that include Γ, after a search for lower electronic states, which also tries spin in the main method, and in the others if the gap is narrow. A gap is between the last filled and the first empty level there, a defect's included. The smooth cutoff is centred at 570 eV, or 510 eV in HSE06. The cell's edges are free and its angles held. The polar phase's long axis is a, its polar and spacer layers alternate along b, and its polar axis is c. Space groups are those of the pure oxides. The starting state was tested for a plateau by relaxing its atoms further, towards 0.001 eV/Å, and then its cell if they moved, and any fall of over 0.5 meV per formula unit was kept. The reversed states and any minimum on a route weren't tested so. The cations are in one fixed quasi-random arrangement. Coordinations are Hoppe's effective ones, with their weighted bond lengths. The dopants' and vacancies' sites aren't searched again in the reversed state, so it can differ in energy.", "known_errors": ["The checks against measurements give mean differences, for r²SCAN+rVV10 unless another method is named. Our marks were set beforehand. A value's is in brackets, and changes between compositions or stresses have to be within 50% of their size, with 80% going the right way.", "The polarisation by the tetragonal route, against spontaneous ones inferred from Y-doped HfO2 films: 12% off on 3 values (mark 20%). This met our marks.", "That polarisation, against √3 times the remanent one of (111) HfO2 films with Ce, Y or Zr: 2.1 times as large on 5 values (mark 20%); the changes are 46% off; 2 of 2 go the right way. This missed our marks. A remanent value counts only the part of a film that is polar and switches.", "The steepest slope of a uniform reversal's energy against its polarisation, on the route where it's least, against the coercive fields along c of (111) HfO2 films with Ce, Y or Zr: 7.7 times as large on 5 values (mark 50%). This missed our marks. Films switch by nuclei and moving walls.", "Barriers have no measured values. Other dopants weren't checked, nor the effects of vacancies or strain.", "VASP's r²SCAN+rVV10 differs by 4% on 22 barriers (of 74 meV per formula unit on average).", "In undoped crystals, on 24 barriers (of 106 meV per formula unit on average), the differences from the RPA are 5% for r²SCAN+rVV10, 7% for r²SCAN, 5% for PBEsol, 9% for LDA and 12% for HSE06.", "The free path is searched twice, the second time harder, and the lower sound one is kept. ", "Our DFT code warns that the Berry phases' mesh is coarse, but 2×2×4 k-points changed 15 polarisations by 0.3% at most.", "Another quasi-random arrangement of the dopants changed 48 uniform barriers by 11% on average, and 37 meV per formula unit at most."], "doubts": ["Some of these results are doubtful; see the notes after them."], "starting_state": {"r²SCAN+rVV10": {"a_b_c_A": [5.211, 5.034, 5.099], "volume_per_cation_site_A3": 33.44, "by_element": {"K": {"coordination": 7.1, "bond_A": 2.609, "bader_charge_e": 0.81}, "Hf": {"coordination": 6.4, "bond_A": 2.121, "bader_charge_e": 2.72}, "O": {"coordination": 3.2, "bond_A": 2.122, "bader_charge_e": -1.36}}, "mean_anion_shifts_from_fluorite_A": {"tetragonal_along_a": 0.312, "polar_along_c": 0.251, "antipolar_along_c": 0.254}}, "gap_eV": {"r²SCAN+rVV10": 4.34, "HSE06": 5.53}}, "uniform_reversal": {"by the tetragonal structure": {"motion": "The threefold oxygens go back through their fluorite sites, and the same layers end polar.", "no_band_to_a_reversed_state": "In r²SCAN+rVV10 the reversed state relaxed to a structure nearer to the tetragonal phase. It ended 0.44 Å rms from the pure tetragonal phase, with 11 atoms over 0.7 Å from its sites, and 24% of the way to the antipolar phase."}, "with the layers changing roles": {"motion": "The spacer layers turn polar as the polar ones turn into spacers. Halfway is the Pbcn structure, or the tetragonal one where the antipolar shift vanishes.", "no_band_to_a_reversed_state": "In r²SCAN+rVV10 the reversed state relaxed to a structure nearer to the tetragonal phase. It ended 0.47 Å rms from the pure tetragonal phase, with 13 atoms over 0.7 Å from its sites, and 26% of the way to the antipolar phase."}, "across the cation planes": {"motion": "The threefold oxygens go on through a plane of cations, by the Pbcm structure. That moves charge the opposite way to the other two routes.", "no_band_to_a_reversed_state": "In r²SCAN+rVV10 the reversed state relaxed to a structure nearer to the antipolar phase. It ended 0.47 Å rms from the pure antipolar phase, with 13 atoms over 0.7 Å from its sites, and 48% of the way to the polar phase."}}, "notes_on_the_results": {"doubts": ["The cell that is listed as the polar phase is strongly distorted, and lies 33% of the way to the antipolar phase. The other energies count from it."]}, "run_times": ["tighter r²SCAN+rVV10 relaxations of the phases in our DFT code, 12 runs (93 atoms): 57 to 91 s each on 8 vCPUs (AMD EPYC 9755, Intel Xeon 6975P-C).", "one route's r²SCAN+rVV10 relaxations and elastic bands in our DFT code, with starts and steps from PET-MAD, 3 runs (93 atoms): 423 to 904 s each on 8 vCPUs (AMD EPYC 9755).", "r²SCAN+rVV10 single points in our DFT code, with a search for lower electronic states and Bader charges (93 atoms): 1,086 s on 8 vCPUs (AMD EPYC 9755).", "the phases, bands and saddle relaxed again in r²SCAN, in our DFT code, with steps from PET-MAD (93 atoms): 227 s on 8 vCPUs (AMD EPYC 9755).", "tighter r²SCAN relaxations of the phases in our DFT code (93 atoms): 256 s on 8 vCPUs (AMD EPYC 9755).", "r²SCAN single points in our DFT code, with a search for lower electronic states (93 atoms): 612 s on 8 vCPUs (AMD EPYC 9755).", "the phases, bands and saddle relaxed again in PBEsol, in our DFT code, with steps from PET-MAD (93 atoms): 186 s on 8 vCPUs (AMD EPYC 9755).", "tighter PBEsol relaxations of the phases in our DFT code (93 atoms): 300 s on 8 vCPUs (AMD EPYC 9755).", "PBEsol single points in our DFT code, with a search for lower electronic states (93 atoms): 107 s on 8 vCPUs (AMD EPYC 9755).", "the phases, bands and saddle relaxed again in LDA, in our DFT code, with steps from PET-MAD (93 atoms): 218 s on 8 vCPUs (AMD EPYC 9755).", "tighter LDA relaxations of the phases in our DFT code (93 atoms): 251 s on 8 vCPUs (AMD EPYC 9755).", "LDA single points in our DFT code, with a search for lower electronic states (93 atoms): 129 s on 8 vCPUs (AMD EPYC 9755).", "HSE06 single points in our DFT code, with a search for lower electronic states (93 atoms): 39 s on one H100.", "r²SCAN+rVV10 single points in our DFT code, with a search for lower electronic states, 2 runs (93 atoms): 286 to 333 s each on 8 vCPUs (AMD EPYC 9755)."]}